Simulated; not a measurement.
{"formula": "Cu3NbS4", "space_group": "P-43m", "property": "Seebeck coefficient against doping and temperature", "of": {"carriers": "holes"}, "method": {"name": "Boltzmann equation at a constant relaxation time, on r²SCAN's bands with spin–orbit coupling", "program": "The DFT code and BoltzTraP2 26.3.1"}, "notes": ["BoltzTraP2 interpolated the bands from 65 k-points that symmetry leaves distinct, and misses further points near the edges by about 1 meV.", "Each mass is that of one parabolic band with as many holes and the same conductivity or Seebeck coefficient.", "While one sign of carrier conducts, the coefficient depends on how the relaxation time changes with energy, and not on its length. The second set of values has scattering in proportion to the density of states, which in doped crystals missed measurements by more, nearly always falling short, and sometimes had the wrong sign.", "Doping only moves the Fermi level in the static crystal's bands, which is crude at 10²¹ per cm³. Phonon drag and polarons are left out, and whether the crystal can be so doped or so heated isn't calculated.", "The remaining notes are on the crystal's structure and ground state.", "r²SCAN puts Cu's and Ag's filled d levels too high, so such a compound's gap is typically 0.6 to 1.1 eV too narrow, and can close."], "caution": "Some of these results are doubtful; see the notes after them.", "values": {"net_doping_per_cm3": [1e+18, 1e+19, 1e+20, 1e+21], "seebeck_coefficient_microvolt_per_K": {"300 K": [568, 374, 205, 78], "600 K": [695, 497, 304, 134], "900 K": [757, 558, 362, 178]}, "seebeck_coefficient_with_scattering_by_density_of_states_microvolt_per_K": {"300 K": [445, 254, 109, 30], "600 K": [586, 389, 206, 66], "900 K": [663, 465, 272, 102]}, "conductivity_over_relaxation_time_1e18_per_ohm_m_s": {"300 K": [0.026, 0.25, 2.5, 23], "600 K": [0.023, 0.23, 2.3, 20], "900 K": [0.019, 0.19, 1.9, 16]}, "undoped_seebeck_coefficient_microvolt_per_K": {"900 K": 55}, "undoped_seebeck_coefficient_with_scattering_by_density_of_states_microvolt_per_K": {"900 K": 190}, "undoped_conductivity_over_relaxation_time_1e18_per_ohm_m_s": {"900 K": 0.00019}, "undoped_carriers_of_each_sign_per_cm3": {"900 K": 5200000000000000.0}, "fermi_level_below_the_valence_band_top_eV": {"300 K": [-0.09, -0.03, 0.04, 0.17], "600 K": [-0.26, -0.14, -0.02, 0.14], "900 K": [-0.47, -0.29, -0.11, 0.1]}, "conductivity_mass_in_electron_masses": {"300 K": [1.1, 1.1, 1.1, 1.2], "600 K": [1.2, 1.2, 1.2, 1.4], "900 K": [1.5, 1.5, 1.5, 1.7]}, "seebeck_mass_in_electron_masses": {"300 K": [1.8, 1.8, 2.2, 2.7], "600 K": [2.4, 2.4, 2.4, 2.6], "900 K": [2.6, 2.6, 2.6, 2.6]}, "highest_power_factor_over_relaxation_time_1e10_W_per_m_K2_s": {"300 K": 14, "600 K": 37, "900 K": 52}, "doping_at_that_power_factor_per_cm3": {"300 K": 5e+20, "600 K": 8e+20, "900 K": 1e+21}, "seebeck_coefficient_at_that_power_factor_microvolt_per_K": {"300 K": 105, "600 K": 150, "900 K": 178}, "gap_of_these_bands_eV": 1.79}, "structure": {"cell": {"a": 5.485}, "sites": [["Cu", "3c", 0, 0.5, 0.5], ["Nb", "1b", 0.5, 0.5, 0.5], ["S", "4e", 0.2568, 0.2568, 0.2568]], "relaxed_in": "r²SCAN", "starting_structure": "a measured one from the Crystallography Open Database"}, "ground_state": {"method": "r²SCAN", "program": "dft", "energy_above_hull_meV_per_atom": 0, "magnetic_order": "none"}, "notes_on_the_results": {"notes": ["The bands have a gap of 1.79 eV, against a gap of 1.83 eV without spin–orbit coupling.", "Within 0.3 eV of their top, the valence bands have maxima at R (one valley) and at R (one valley, shared by 2 bands, 0.05 eV lower). Valleys with a barrier of under 15 meV between them count as one.", "The undoped values hang on the gap, and the coefficient above all on the assumption that electrons and holes have the same relaxation time. At 900 K they hold only for a perfect crystal, since a real one's defects can outnumber so few carriers. At 900 K the coefficient can be tens of μV/K off, since the sums count no state over 18 kT from the Fermi level. At 300 and 600 K the gap is too wide for the sums to give them.", "The highest power factor is sought among the dopings of 10¹⁷ to 10²¹ per cm³ that give the coefficient the carriers' own sign, and leave the Fermi level within 0.5 eV of the gap. At 900 K it is still rising at one of those limits."], "on_the_method": {"known_error": "In our only tests with gaps over 1 eV in r²SCAN, on three oxides and TiCoSb, whose gaps reach 2.2 eV, it fell short of all 14 measured coefficients, typically by a third."}}, "run_times": {"this_property": ["r²SCAN+SOC single point with band energies, 2 runs (8 atoms, 54 k-points): 15 s (bands at 2 k-points) and 25 s (bands at 19 k-points) on 4 vCPUs (AMD EPYC).", "r²SCAN+SOC single point with band energies (8 atoms, 54 k-points, bands at 84 k-points): 23 s on 16 vCPUs (AMD EPYC).", "BoltzTraP2, band interpolation and Boltzmann transport (8 atoms, 22 bands, 65 irreducible k-points): 6 s on 4 vCPUs (AMD EPYC).", "BoltzTraP2, band interpolation and search for valleys (8 atoms, 22 bands, 65 irreducible k-points): 3 s on 4 vCPUs (AMD EPYC).", "Together these used 9.4 vCPU-minutes."]}}